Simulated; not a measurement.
{"formula": "Cr6C3N", "space_group": "R3", "property": "relaxed structure and formation energy", "method": {"name": "r²SCAN", "program": "dft", "known_error": "On magnetic metals in our tests, it missed measured formation enthalpies by 0.08 eV per atom and volumes by 2% on average. Its competing phases and elements may have used any of our builds. Put on one zero, their energies agreed within 0.13 meV per atom in nine of ten, but about one magnetic run in fifty ended in another state."}, "notes": ["The hull is built from a list of measured and predicted phases of these elements, in the same method. Most of those were relaxed by a learned potential and then loosely by DFT, which in a few left the potential's cell as it was.", "In our tests the cohesive energies of 22 transition metals missed by 0.4 eV per atom on average, and a compound carries its elements' errors in proportion.", "The states at the Fermi level are averaged over about 0.1 eV.", "A label such as Cr1 counts that element's sites, in the structure's order.", "r²SCAN can give a metal moments that are too large, or that the real one lacks, and can choose the wrong order.", "r²SCAN puts the magnetic metals Cr, Fe and Co too low in energy beside many of their compounds, so this crystal's energy above the hull may be too high."], "caution": "Some of these results are doubtful; see the notes after them.", "values": {"formation_energy_eV_per_atom": -0.066, "energy_above_hull_meV_per_atom": 110, "cohesive_energy_eV_per_atom": 4.92, "band_gap_eV": 0.0, "states_at_fermi_level_per_eV_per_atom": 0.5, "unenhanced_sommerfeld_coefficient_mJ_per_K2_per_mol_of_atoms": 1.18, "density_g_per_cm3": 6.15, "volume_Å3_per_atom": 9.77, "magnetic_order": "ferrimagnetic", "kind_of_order_is_decided_in_this_method": true, "net_moment_μB_per_formula_unit": 3.04, "dimensions_of_bonding": 3, "is_polar": true, "nearest_neighbours_Å": {"Cr–N": 1.95, "Cr–C": 1.96}, "neighbours": {"Cr1": "1 N at 1.95 Å, 3 C (1 at 1.97, 1 at 2.03 and 1 at 2.04 Å) and 12 Cr at 2.70 to 2.95 Å", "Cr2": "3 C (1 at 1.96, 1 at 1.98 and 1 at 2.03 Å), 1 N at 2.03 Å and 12 Cr at 2.68 to 2.94 Å", "C1": "6 Cr (3 at 1.96 and 3 at 2.04 Å)", "C2": "6 Cr (3 at 1.98 and 3 at 2.03 Å)", "C3": "6 Cr (3 at 1.97 and 3 at 2.03 Å)", "N": "6 Cr (3 at 1.95 and 3 at 2.03 Å)"}, "lowest_mixture_of_other_formulas": [{"formula": "Cr3C2", "space_group": "Pnma", "share_of_atoms": 0.75, "formation_energy_eV_per_atom": -0.004, "structure_is_from": "the Materials Project"}, {"formula": "CrN", "space_group": "Fm-3m", "share_of_atoms": 0.2, "formation_energy_eV_per_atom": -0.862, "structure_is_from": "the Materials Project"}, {"formula": "Cr", "share_of_atoms": 0.05}], "energy_above_that_mixture_meV_per_atom": 110}, "structure": {"cell": {"a": 4.933, "c": 13.908}, "sites": [["Cr", "9b", 0.0153, 0.3532, 0], ["Cr", "9b", 0.0193, 0.6658, 0.5006], ["C", "3a", 0, 0, 0.2385], ["C", "3a", 0, 0, 0.4273], ["C", "3a", 0, 0, 0.9288], ["N", "3a", 0, 0, 0.7391]], "relaxed_in": "r²SCAN", "before_relaxation": {"source": "a calculated one from the Alexandria database", "space_group": "R3", "cell": {"a": 4.884, "c": 13.705}, "sites": [["Cr", "9b", 0.0054, 0.366, 0], ["Cr", "9b", 0.0325, 0.6877, 0.5084], ["C", "3a", 0, 0, 0.2374], ["C", "3a", 0, 0, 0.4275], ["C", "3a", 0, 0, 0.9394], ["N", "3a", 0, 0, 0.7476]]}}, "notes_on_the_results": {"notes": ["DFT reaches this structure both by itself and after a learned potential has taken the relaxation's first steps. No distortion of lower symmetry was looked for, except any that an order of spins or orbitals brings, so the crystal may be unstable against one.", "Through its 3 C and 1 N, each Cr shares edges with 4 Cr, and corners with 12 Cr (Cr–C/N–Cr 91 to 171°).", "The formation energy is relative to antiferromagnetic bcc Cr, graphite and N₂ molecules.", "Another structure of this formula, one from the Materials Project in space group C2/m, lies 30 meV per atom below the crystal. That structure has a formation energy of −0.096 eV per atom and 9.1 Å³ per atom, and is listed with 10 atoms in its primitive cell. On its own mesh of k-points, that structure's gap is zero in r²SCAN (a full calculation may find another magnetic order).", "A non-collinear magnetic order, of which none was calculated, is likely to be lower.", "In its magnetic order, a distortion strains the crystal by up to 0.4% and shifts atoms by up to 0.05 Å, which is averaged out in the structure that is given. Before that averaging, 1/3 of Cr1 has 1 N at 1.93 Å and 2/3 has 1 N at 1.96 Å."]}, "run_times": {"relaxation_and_ground_state": ["The learned potential PET-OMat, first guess at the structure, which DFT may not use (10 atoms): 8 s on 4 vCPUs (AMD EPYC).", "r²SCAN single point, 4 runs (10 atoms): from 9 s (100 k-points, spin-polarised) to 16 s (448 k-points, spin-polarised, light settings) on 4 vCPUs (AMD EPYC), summing to 44 s.", "r²SCAN single point, 43 runs (spin-polarised): from 7 s (10 atoms, 8×8×8 k-mesh, light settings) to 2.4 min (20 atoms, 500 k-points) on 16 vCPUs (Intel Xeon), summing to 29 min.", "r²SCAN relaxation, 11 runs (spin-polarised): from 12 s (10 atoms, 196 k-points, 5 steps) to 4.2 min (20 atoms, 200 k-points, 7 steps) on 16 vCPUs (Intel Xeon), summing to 20 min.", "r²SCAN single point, 2 runs (10 atoms, spin-polarised): 4.1 min (448 k-points, light settings) and 5.1 min (100 k-points) on 4 vCPUs (AMD EPYC).", "r²SCAN single point, 2 runs (10 atoms, 448 k-points, spin-polarised, light settings): 2.1 to 7.1 min each on 16 vCPUs (Intel Xeon).", "r²SCAN single point with band energies, 2 runs (10 atoms, 900 k-points, bands at 563 k-points, spin-polarised): 68 to 77 s each on 16 vCPUs (Intel Xeon).", "Together these used 17 vCPU-hours."]}}